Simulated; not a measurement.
{"formula": "CaPtRhO6", "space_group": "P-31c", "property": "orbital make-up of the electronic states", "method": {"name": "r²SCAN, with Löwdin's projections of the states", "program": "our DFT code", "known_error": "In our tests on 61 crystals, our DFT code and VASP agreed within 0.05 eV on a centre and 1 point on a share nine times in ten, but another choice of orbitals often changes a share by 10 to 60% of itself, and typically moves a centre by 0.1 eV, or by 0.3 for an early metal's d and 0.7 for a metal's p."}, "notes": ["Our DFT code projects the states on free atoms' orbitals, made orthogonal by Löwdin's method, and our own script averages over energy, so counts and shares are approximate.", "A shell's centre is the mean energy of the middle 80% of its filled states, over all its element's atoms, and its marks are the means around their 10% and 90% points. Its count includes its share of the bonds, so a formally empty shell has one too.", "What a shell has below the lowest energy that is counted, as in the 2s bands of N, O and F, is left out, so its count can be short.", "Energies are from the Fermi level, and states are counted down to −12 eV. A shell may have gaps between its marks, so its centre is a mean and needn't be a level. Weight in a distant band can pull a mark far out, and the centre too.", "Densities of states are of both spins, and are converged to about 5%, except beside narrow peaks and in dips. Those at the Fermi level are averaged over about 0.1 eV, so beside a steep edge they take in its tail.", "The rest of the states lies in shells that aren't named, such as most elements' outer s, or in no orbital, as between the atoms. Most metals' empty p shells aren't projected on, so their neighbours' counts and shares take in part of that weight.", "The empty d shell of Ca is projected on for the shares, and not for the counts.", "The d shell of Ca is wide enough to take in part of the neighbours' states, so its weight at the Fermi level can be too high.", "These states are calculated without spin–orbit coupling, which would split Pt 5d.", "The remaining notes are on the crystal's structure and ground state.", "Without a U, r²SCAN can turn an insulating oxide or halide with moments into a metal.", "The magnetic orders were compared without spin–orbit coupling, which is strong on Rh, and can change which is lowest.", "r²SCAN can give a metal moments that are too large, or that the real one lacks, and can choose the wrong order."], "caution": "The crystal's structure or ground state is in some doubt; see the notes after the results.", "structure": {"cell": {"a": 5.18, "c": 9.889}, "sites": [["Ca", "2b", 0, 0, 0], ["Pt", "2c", "1/3", "2/3", 0.25], ["Rh", "2d", "2/3", "1/3", 0.25], ["O", "12i", 0.004, 0.368, 0.6428]], "relaxed_in": "r²SCAN", "starting_structure": "a calculated one from the Alexandria database"}, "values": {"filled_shells": {"Pt 5d": {"electrons_per_atom": 7.3, "centre_eV": -4.58, "lower_mark_eV": -7.0, "upper_mark_eV": -0.7}, "Rh 4d": {"electrons_per_atom": 6.7, "centre_eV": -4.32, "lower_mark_eV": -7.0, "upper_mark_eV": -0.9}, "O 2p": {"electrons_per_atom": 4.8, "centre_eV": -3.52, "lower_mark_eV": -6.6, "upper_mark_eV": -0.9}}, "states_at_the_fermi_level_per_eV_per_atom": 0.12, "mean_states_per_eV_per_atom_in_ranges_from_the_fermi_level": {"−1.5 to 0 eV": 0.63, "−0.3 to 0 eV": 0.27, "0 to 0.3 eV": 0.28, "0 to 1.5 eV": 0.22}, "shares_at_the_fermi_level_percent": {"O 2p": 55, "Rh 4d": 24, "Pt 5d": 16, "Ca 3d": 3, "the rest": 2}, "states_at_the_fermi_level_per_eV_per_atom_of_its_element": {"Ca 3d": 0.03, "Pt 5d": 0.17, "Rh 4d": 0.26, "O 2p": 0.1}}, "ground_state": {"method": "r²SCAN", "program": "our DFT code", "energy_above_hull_meV_per_atom": 80, "magnetic_order": "ferromagnetic", "kind_of_order_is_decided_in_this_method": false}, "notes_on_the_results": {"notes": ["Within 1.5 eV of the Fermi level the density of states, per eV and atom and averaged over about 0.1 eV, is highest (1.14) at −1.30 eV. It stays above half of that from −1.53 to −1.12 eV, which reaches beyond those 1.5 eV. Within 1.5 eV of the Fermi level it is lowest (0.000) at the upper end of that range.", "The remaining notes are on the crystal's structure and ground state.", "The magnetic order is undecided, since the lowest states are too close to rank with confidence.", "The gap depends on the order: in r²SCAN and on the same k-points, another state, with opposed spins and no net moment, has a gap of 0.22 eV.", "The Rh ions lie on a symmetry axis and, by a rough count from the net moment, may have their d level partly filled, and no run started from a Jahn–Teller distortion that alternates from ion to ion. So r²SCAN could have missed a gap that needs such a distortion, or an order of the orbitals or charges."]}, "run_times": {"this_property": ["Our DFT code, r²SCAN single point with density of states, 2 runs (18 atoms, 256 k-points, 1,575-point k-mesh for the density of states, spin-polarised): 48 to 61 s each on 16 vCPUs (AMD EPYC).", "Of these, the runs added for the analysis of the shells (methods run: r²SCAN) used 13 vCPU-minutes.", "Of these, the runs added for the analysis of the Fermi level (methods run: r²SCAN) used 16 vCPU-minutes.", "A calculation may also rest on runs that weren't added for it."]}}